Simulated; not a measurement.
{"formula": "CaZnH4", "space_group": "Cmcm", "property": "refractive index and optical absorption", "method": {"name": "r²SCAN by independent particles, moved to HSE06's gap, without excitons, local fields, phonons or spin–orbit coupling", "program": "dft", "known_error": "In our tests on 54 crystals with direct gaps over 1.2 eV, it missed the refractive index measured below the gap by 3% on average, while Abbe numbers were about a quarter too high, and absorption near the edge was often only half the measured."}, "notes": ["Coordinates of k are in the reciprocal axes of the conventional cell.", "The remaining notes are on the crystal's structure and ground state.", "The gap in r²SCAN is typically 20 to 30% too narrow, by our tests."], "structure": {"cell": {"a": 6.799, "b": 6.131, "c": 6.969}, "sites": [["Ca", "4c", 0, 0.1432, 0.25], ["Zn", "4c", 0, 0.646, 0.25], ["H", "8f", 0, 0.1806, 0.5719], ["H", "8g", 0.1873, 0.4823, 0.25]], "relaxed_in": "r²SCAN", "starting_structure": "a calculated one, made by putting other elements into a structure from the Materials Project or the Crystallography Open Database and relaxing it with the learned potential PET-OMat"}, "values": {"refractive_index_at_long_wavelengths": 1.9, "electronic_permittivity": 3.62, "refractive_index_at_589_nm": 1.96, "refractive_index_at_589_nm_by_polarisation": {"along a": 1.95, "along b": 2.02, "along c": 1.92}, "birefringence_at_long_wavelengths": 0.086, "birefringence_at_589_nm": 0.098, "abbe_number": 21, "onset_of_direct_absorption_at_1_per_μm_eV": 4.55, "onset_above_band_gap_eV": 0.44, "onset_of_direct_absorption_at_10_per_μm_eV": 5.05, "direct_absorption_at_589_nm_per_μm": 0, "efficiency_of_an_ideal_solar_cell_0.5_μm_thick_by_direct_absorption_percent": 0.0}, "ground_state": {"method": "r²SCAN", "program": "dft", "energy_above_hull_meV_per_atom": 15, "magnetic_order": "none"}, "notes_on_the_results": {"notes": ["Every transition is moved up by 0.76 eV, which makes the least direct gap 4.54 eV, as in HSE06. The band gap in HSE06 is 4.11 eV, and without phonons nothing is absorbed between the two.", "The transition across r²SCAN's least direct gap, at a point near k = (0.73, 0, 0), is allowed: its Kane energy 2|p|²/m is 2.29 eV, as a mean over polarisations (0.00 along a, 6.9 along b and 0.00 along c).", "Some polarisation reaches 1 per μm at 4.54 eV, and at 4.96 eV all of them do, a spread of 0.42 eV. By axis, it is first reached at 4.96 eV along a, 4.54 eV along b and 4.94 eV along c.", "Up to 12 eV, the mean ε₂, smoothed by 0.1 eV, has a peak of 7.4 at 6.1 eV.", "The onsets share the error of HSE06's gap. In our tests on crystals other than halides to which it gave 4 to 6 eV, HSE06 missed 14 measured band gaps by 0.4 eV on average, nearly always too narrow, and 28 edges of absorption by as much, either way.", "The remaining notes are on the crystal's structure and ground state.", "The crystal lies 15 meV per atom above another structure of this formula, one built by analogy with a form of CaBeH₄, in space group P2_1/c."]}, "run_times": {"this_property": ["HSE06 single point with band energies (12 atoms, 32 k-points, bands at 4 k-points): 8 s on 16 vCPUs (AMD EPYC).", "r²SCAN single point with independent-particle optics (12 atoms, 108 k-points, 70 bands, k·p interpolation between the k-points): 38 s on 4 vCPUs (Intel Xeon).", "r²SCAN single point with independent-particle optics (12 atoms, 108 k-points, 1 k-point for the optics, 31 empty bands): 11 s on 4 vCPUs (Intel Xeon).", "Together these used 5.4 vCPU-minutes."]}}